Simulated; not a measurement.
{"what": "Modifying a surface, as before an etch: added F, on bare Cu(110)", "coverage": "4 F atoms in the cell, which is 5.6 per nm², or 1/2 for each (1×1) cell of the unreconstructed face", "series": "The coverage changes, through 1, 2, 4, 6, 8, 12 and 16 in the cell.", "method": "Plane-wave PAW DFT in our DFT code, with a smooth cutoff centred on 570 eV, a Γ-centred 3×5 mesh, a dipole correction, and Gaussian smearing of 0.2 eV, extrapolated to zero. Slabs and gases were relaxed in r²SCAN+rVV10. RPBE and rev-vdW-DF2 are single points on the r²SCAN+rVV10 structures and lattice, and of those only rev-vdW-DF2 has dispersion. The cell keeps the untreated lattice, so a modified layer can be strained. Energies have no zero-point, thermal or spin–orbit terms, and none is a barrier. Each slab's energy had a search for lower electronic states, spin-polarised ones included. Each gas is the lowest of a few shapes, in each functional's own lowest spin, which needn't be the measured ground state.", "starting_surface": "Cu₆₄, over 71.7 Å². The slab was cut from the bulk crystal, with 8 atomic layers. The lowest 3 are held at the bulk's places.", "search": "Basin hopping with short anneals, on the learned potentials PET-MAD-XS and PET-MAD-S (1.6), which have no spin, tried 7,397 structures, with the added atoms on the surface, in its bonds and beneath it. The lowest structures with other added elements were also tried here, first on a learned potential. The structure shown was missed by this coverage's own search, and made from the lowest with another element in the added one's place. The surface's own atoms could move, but none was added or lost. A structure didn't count if a molecule had come off, if two like added atoms had bonded, if one lay among the held atoms, or if it stood over 6 Å above the starting top. DFT calculated 13 of them and relaxed 3, with PET-MAD-S choosing the optimiser's steps. DFT ranked them without spin, apart from the few that had a search for lower states. The lowest in this cell needn't be the real surface's form, nor one that it can reach.", "known_errors": "This kind's check against measurements passed for structures, and missed for energies and levels. In r²SCAN+rVV10, 25 bond lengths of adatoms on metals, Si and Ge were off by a mean 1.3% (0.03 Å), and the commonest site was right in all 30 layers, though for I on Ni(100) the lowest structure was a rebuilt one, and not the measured overlayer. It overbound H, O, Cl and I on metals by a mean 12% of the bond to the free atom (0.41 eV in 14 cases, against a mark of 8%), and by 28% in the four with a halogen. On those 14, rev-vdW-DF2 erred by 12% and RPBE by 5%. They take the lowest calculated coverage, which can be below the measured one. In r²SCAN+rVV10, eight changes of a work function, ionisation energy or electron affinity were off by a mean 38% (0.51 eV, against a mark of 25%), and 11 of 12 measured signs were right. The largest error was 87% (2.6 eV), for O on diamond, where the search found a rebuilt layer that the real surface needn't have. Against nine measured enthalpies of reactions among main-group gases, the bare electronic energies were off by a mean 2% (0.16 eV) in r²SCAN+rVV10, 8% in RPBE, 5% in rev-vdW-DF2 and 2% in HSE06. Against four of tungsten's fluorides, which also lack spin–orbit coupling, r²SCAN+rVV10 overbound by a mean 7% (0.9 eV). Removal energies haven't been checked against measurements, and aren't etch rates. They can jump by several eV between coverages, with how well the hole heals. Of about 1,600 whose remaining atoms another calculation also reached, a fifth were over 10% lower with the rest in its lowest known form. RPBE's removal energies can be far below the others'. In one test each on Si, TiN and HfO₂, relaxing the slabs in RPBE at its own volume raised them by 1, 5 and 19% (up to 0.65 eV), which closed under a fifth of that difference. A second search, twice as hard and from another seed, ended over 0.05 eV a cell above or below the first in 3 of 78 plain overlayers, and in 33 of 76 rebuilt layers. Those 33 differed by a median 3% of the mean reaction energy (0.04 eV), and four by over 10%. On the same structures and one k-point, VASP differed from our DFT code by a mean 0.7% in both 173 reaction energies (0.01 eV) and 100 removal energies (0.03 eV).", "lowest_structure_in_r²SCAN+rVV10": "The added atoms lie on the surface, and break none of its back bonds.", "reaction_energies_eV (negative is downhill)": [{"reaction": "1/2 F₂(g) → F(surface)", "mean_from_the_starting_surface": {"r²SCAN+rVV10": -3.45, "RPBE": -2.84, "rev-vdW-DF2": -3.11}, "methods_on_its_sign": "they agree", "mean_from_2_to_4_in_the_cell": {"r²SCAN+rVV10": -3.43, "RPBE": -2.81, "rev-vdW-DF2": -3.09}}, {"reaction": "F(g) → F(surface)", "mean_from_the_starting_surface": {"r²SCAN+rVV10": -4.31, "RPBE": -3.82, "rev-vdW-DF2": -4.29}, "methods_on_its_sign": "they agree"}, {"reaction": "HF(g) → F(surface) + 1/2 H₂(g)", "mean_from_the_starting_surface": {"r²SCAN+rVV10": -0.64, "RPBE": -0.14, "rev-vdW-DF2": -0.4}, "methods_on_its_sign": "they agree"}], "taking_off_an_atom": {"about": "The energy to take one atom of the surface into the gas, alone or with ligands from within 5 Å. PET-MAD-S ranked up to 12 unlike atoms that have enough within that reach, mostly with only their own and the nearest others, and DFT relaxed what the easiest of those left behind. That had no further search, so each value is an upper bound on its reaction's energy in this cell. A lone atom was taken from a modified site. Bonds and moves are net changes, since a like atom can drop into the hole. Only these products were tried.", "from_this_surface": [{"leaves_as": "Cu(g)", "its_unpaired_electrons_in_r²SCAN+rVV10": 1, "energy_eV": {"r²SCAN+rVV10": 4.58, "RPBE": 3.36, "rev-vdW-DF2": 3.98}, "methods_on_the_sign": "they agree", "bonds_cut": {"Cu–Cu": 7, "Cu–F": 1}, "net_bonds_gained_by_the_rest": {"Cu–F": 1}, "atoms_tried": 1, "largest_move_of_the_rest_Å": 1.28}, {"leaves_as": "CuF(g)", "its_unpaired_electrons_in_r²SCAN+rVV10": 0, "energy_eV": {"r²SCAN+rVV10": 4.38, "RPBE": 2.81, "rev-vdW-DF2": 3.64}, "methods_on_the_sign": "they agree", "bonds_cut": {"Cu–Cu": 7, "Cu–F": 1}, "its_ligands": "It had 1 of its 1 ligand already.", "atoms_tried": 3, "largest_move_of_the_rest_Å": 0.12}, {"leaves_as": "CuF₂(g)", "its_unpaired_electrons_in_r²SCAN+rVV10": 1, "energy_eV": {"r²SCAN+rVV10": 4.63, "RPBE": 2.96, "rev-vdW-DF2": 3.97}, "methods_on_the_sign": "they agree", "bonds_cut": {"Cu–Cu": 7, "Cu–F": 3}, "its_ligands": "It had 1 of its 2 ligands, and took 1 from other atoms.", "atoms_tried": 2, "largest_move_of_the_rest_Å": 0.13}], "from_the_starting_surface": [{"leaves_as": "Cu(g)", "its_unpaired_electrons_in_r²SCAN+rVV10": 1, "energy_eV": {"r²SCAN+rVV10": 4.51, "RPBE": 3.31, "rev-vdW-DF2": 3.91}, "methods_on_the_sign": "they agree", "bonds_cut": {"Cu–Cu": 7}, "atoms_tried": 3, "largest_move_of_the_rest_Å": 0.06}]}, "the_modified_layer": {"about": "All in r²SCAN+rVV10, as means over each group. For the surface's own atoms, two numbers are the values before and after the modification. Bonds are judged by distance. A back bond joins two of the starting surface's atoms, other than H and terminal groups, and counts as broken once it's 25% longer or another atom has gone into it. ICOHP (more negative for a stronger covalent bond, and not a bond energy) and the bond order ICOBI come from our DFT code's own, still provisional projection, and compare only between bonds of the same elements. Bader's charges are left out where their basins are in doubt. Löwdin's depend on the projection, and show only trends.", "added_atoms": [{"atoms": "4 F, bonded to 2 Cu", "height_over_those_Å": 1.41, "Bader_charge_e": -0.69, "Löwdin_charge_e": -0.65, "F–Cu": {"length_Å": 1.907, "ICOHP_eV": -1.72, "ICOBI": 0.18}}], "lowest_and_highest_added_atom_over_the_starting_top_Å": [1.45, 1.45], "mean_distance_to_the_nearest_like_added_atom_Å": {"F": 4.36}, "the_surface's_atoms": [{"atoms": "8 Cu, bonded to 1 F of the added atoms", "rise_Å": 0.04, "Bader_charge_e": [0.0, 0.31], "change_of_Löwdin_charge_e": 0.28, "back_bonds_an_atom": {"before": 7.0, "kept": 7.0}, "kept_back_bonds": {"to": "Cu", "length_Å": [2.474, 2.509], "ICOHP_eV": [-0.93, -0.83], "ICOBI": [0.142, 0.13]}}], "broken_back_bonds_in_the_cell": 0}, "levels_eV": {"work_function_before_and_after": {"r²SCAN+rVV10": [4.54, 6.46], "RPBE": [4.3, 6.14], "rev-vdW-DF2": [4.73, 6.56]}, "its_change": {"r²SCAN+rVV10": 1.92, "RPBE": 1.85, "rev-vdW-DF2": 1.83}}, "other_structures": {"others_that_r²SCAN+rVV10_relaxed_to_within_0.01_to_0.2_eV_a_cell": 1, "some_with_other_sites_or_bonds (which needn't be the next lowest)": [{"r²SCAN+rVV10_energy_above_this_one_eV_a_cell": 1.04, "added_atoms": "3 F bonded to 2 Cu; 1 F bonded to 4 Cu. Broken bonds of the surface's own: 3. New ones: 1."}]}, "structure": {"about": "Relaxed in r²SCAN+rVV10, in Cartesian Å, and without its 32 deepest atoms.", "cell": [[10.07, 0.0, 0.0], [0.0, 7.121, 0.0], [0.0, 0.0, 28.0]], "added": ["F 8.81 7.12 12.18", "F 6.29 3.56 12.18", "F 3.78 0.00 12.18", "F 1.26 3.56 12.18"], "others": ["Cu 5.01 3.56 10.77", "Cu 2.49 7.12 10.77", "Cu 7.53 0.00 10.77", "Cu 0.03 0.00 10.77", "Cu 10.04 3.56 10.77", "Cu 5.06 7.12 10.77", "Cu 2.54 3.56 10.77", "Cu 7.58 3.56 10.77", "Cu 6.29 5.37 9.52", "Cu 1.26 5.37 9.52", "Cu 3.78 5.31 9.52", "Cu 8.81 5.31 9.52", "Cu 8.81 1.81 9.52", "Cu 1.26 1.75 9.52", "Cu 3.78 1.81 9.52", "Cu 6.29 1.75 9.52", "Cu 5.04 3.56 8.29", "Cu 7.54 3.56 8.29", "Cu 7.56 7.12 8.29", "Cu 0.01 3.56 8.29", "Cu 2.51 3.56 8.29", "Cu 2.53 7.12 8.29", "Cu 10.06 7.12 8.29", "Cu 5.03 7.12 8.29", "Cu 6.29 1.78 7.02", "Cu 6.29 5.34 7.02", "Cu 8.81 5.34 7.02", "Cu 1.26 5.34 7.02", "Cu 3.78 1.78 7.02", "Cu 3.78 5.34 7.02", "Cu 8.81 1.78 7.02", "Cu 1.26 1.78 7.02"]}, "run_times": ["r²SCAN+rVV10 relaxation of the starting surface in our DFT code, with other functionals' single points (64 atoms): 1,625 s on 16 vCPUs (AMD EPYC).", "r²SCAN+rVV10 relaxations of a gas in our DFT code, with other functionals' single points, 7 runs (1 to 3 atoms): 29 to 1,851 s each on 8 vCPUs (AMD EPYC, Intel Xeon).", "relaxations with the treatment undone, on the learned potential PET-MAD-S (1.6): 40 s on 32 vCPUs (AMD EPYC).", "r²SCAN+rVV10 relaxations of the surfaces that products leave behind, in our DFT code, with other functionals' single points, 2 runs (63 to 67 atoms): 877 to 3,113 s each on 32 vCPUs (AMD EPYC, AMD EPYC 9755).", "basin hopping on the learned potentials PET-MAD-XS and PET-MAD-S (1.6), 2 runs (68 atoms): 578 to 587 s each on 16 vCPUs (Intel Xeon).", "r²SCAN+rVV10 relaxations of a coverage's candidates in our DFT code, with other functionals' single points, 2 runs (68 atoms): 1,168 to 1,613 s each on 32 vCPUs (AMD EPYC, AMD EPYC 9755).", "relaxations with a learned potential, and not DFT (68 atoms): 1 s on one shared H100."]}